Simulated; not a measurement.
{"material": "amorphous SiO₂/largely crystalline HfO₂ with an oxide layer of 50% Ce and 50% Sr", "family": "dipole layers between amorphous silica and largely crystalline hafnia", "design": {"dopant": "Sr", "codopant": "Ce", "share": 50}, "added_cations_1e14_per_cm2": {"Ce": 3.63, "Sr": 3.63}, "method": "Learned potentials made this structure. NEP89 quenched the two films, and PET-MAD relaxed them, and then, with every mass set to 25 u, melted the middle of the stack at 5000 K, held it at 3200 K for 4.5 ps, cooled it to 1400 K in 9 ps and then to 100 K, and relaxed it. r²SCAN at 500 eV (PAW, Γ point, dipole correction) then relaxed it for up to 12 steps, towards 0.12 eV/Å. Atoms tagged 0 stayed where the potentials put them, and those tagged 2 moved as one body. The undoped stacks' and crystalline oxides' values were calculated beforehand in the DFT code, with the same PAW files. A threshold shift is the vacuum step of a blank, which is the same stack with a layer of HfO₂, less this stack's.", "check_against_measurements": "This method missed its check: for six elements, differences between mean shifts were 0.32 V off, where 0.25 was allowed and predicting no change gives 0.44. That supports a large change's direction, and not its size. The other quantities are unchecked. No measured shift was compared for Ce. Measured with Sr alone, in other stacks: the most negative of five caps of unknown dose (Kirsch et al., Applied Physics Letters, 2008), whose shifts were 0.25 to 0.6 V in size (Sivasubramani et al., VLSI Symposium 2007).", "limits": "There is no silicon channel, gate metal or fixed charge, and the layer was put at the interface by hand. The potentials have no explicit long-range electrostatics. PET-MAD's energies favour large dipoles more than r²SCAN's do, so it probably exaggerates differences between layers. The slab's free faces can set its gap. The melt's height is fixed by an assumed volume for each oxide, which the added thickness mostly repeats.", "note": "This is one small glass. Its step scatters from glass to glass by 0.6 to 1.2 V, depending on the layer, so only the mean of many is a prediction. A state's shares are as the DFT code divides it among the atoms, and another division would give other shares.", "zero_of_the_shifts": "The blank only adds HfO₂ to HfO₂, which should shift nothing, yet its vacuum step lies 0.26 ± 0.05 V from that of the stack with no layer, for an unknown cause. So the zero of these shifts is unsure by about that much, and those from the blank were mostly more negative than the measured ones.", "threshold_shift_of_all_cells_V": {"mean": -0.709, "standard_error": 0.071, "cells": 123, "mean_from_the_stack_with_no_layer": -0.44}, "r2SCAN": {"vacuum_step_hafnia_less_silica_eV": -0.989, "slab_gap_eV": 1.285, "highest_filled_state_shares": {"O": 0.94, "Si": 0.0, "Hf": 0.04, "Ce": 0.01, "Sr": 0.02}, "lowest_empty_state_shares": {"O": 0.04, "Si": 0.0, "Hf": 0.0, "Ce": 0.95, "Sr": 0.0}, "threshold_shift_V": -0.656, "largest_force_left_eV_per_angstrom": 0.746, "dopants": {"Ce": {"effective_coordination_number": 4.82, "oxygen_bond_angstrom": 2.199, "share_of_its_oxygens_on_Si": 0.48, "share_of_its_oxygens_on_Hf": 0.43}, "Sr": {"effective_coordination_number": 5.91, "oxygen_bond_angstrom": 2.536, "share_of_its_oxygens_on_Si": 0.53, "share_of_its_oxygens_on_Hf": 0.47}}, "Si_O_Si_bridges": 42, "oxygens_on_one_Si": 13, "O_O_bonds": 0}, "structure_from_the_learned_potentials": {"cell_angstrom": [10.5, 10.5, 29.0], "elements": "O O O O O O Si Si Si O O O Si O Si Si Si Si O O O O O Si O O O Si O O Si O O O Si O O O Si O O Si O O O O O Si Si O Si O O O O O Si O O Si O Si O Si Si Si O O Si O O O O Hf Hf O Hf Hf O O Hf O O O Hf O O O O O O O Hf O Hf O O O O O Hf Hf O O O Hf Hf Hf O Hf O Hf O O O Hf O Hf O O O O O Hf O O O O O Hf O O Hf O Hf O O O Hf O O Hf Hf O Ce O Ce O O Ce O Sr O O Sr Ce O O Sr O Sr O O O", "tags": "11001100000011010001100001110101101101101100000100001011100001010101011112222112122221212122212121222122211211112112121221211112221211111111221211111111111111111111", "positions_angstrom": [[0.58, 5.489, 12.239], [2.809, 4.439, 9.807], [2.245, 6.961, 5.98], [9.739, 0.756, 5.194], [0.628, 7.945, 12.052], [7.048, 10.162, 10.268], [4.377, 3.445, 6.762], [8.325, 4.834, 6.542], [2.793, 5.748, 6.909], [3.972, 4.904, 6.13], [1.731, 2.239, 8.832], [9.006, 8.667, 5.522], [3.973, 9.6, 11.514], [4.41, 10.055, 13.019], [6.05, 4.673, 8.77], [7.743, 9.908, 11.742], [5.438, 9.182, 6.598], [8.047, 7.608, 6.319], [8.058, 1.578, 6.965], [3.148, 2.519, 11.404], [2.616, 6.663, 10.779], [2.16, 9.079, 7.731], [0.265, 2.458, 6.77], [9.608, 6.411, 8.553], [4.755, 3.789, 8.322], [7.156, 4.191, 9.849], [2.711, 6.913, 13.373], [0.562, 9.535, 11.478], [3.973, 8.956, 5.923], [5.589, 4.201, 16.143], [6.451, 1.424, 6.842], [7.781, 0.635, 12.743], [4.491, 0.08, 10.317], [10.213, 9.863, 7.401], [10.168, 4.628, 11.168], [0.596, 3.388, 10.753], [1.187, 9.284, 5.324], [5.176, 5.752, 9.739], [4.4, 3.146, 12.425], [9.506, 5.06, 7.655], [7.071, 8.572, 12.505], [7.127, 4.233, 11.487], [5.422, 9.258, 8.241], [1.712, 4.614, 7.381], [3.032, 2.526, 6.648], [6.487, 8.022, 6.192], [5.645, 2.652, 6.13], [3.524, 5.873, 9.686], [9.346, 2.083, 6.104], [3.34, 6.514, 8.221], [2.411, 8.58, 6.195], [6.914, 4.845, 7.389], [9.659, 5.825, 10.104], [8.411, 7.38, 7.928], [0.587, 9.56, 9.83], [9.238, 9.249, 11.46], [2.123, 3.063, 10.223], [0.404, 7.352, 8.324], [8.251, 6.157, 5.605], [1.647, 2.975, 7.403], [6.047, 0.08, 6.039], [1.718, 6.733, 12.138], [5.942, 1.275, 8.375], [6.822, 3.13, 16.469], [10.173, 9.781, 5.78], [5.759, 10.439, 9.323], [8.738, 3.546, 5.621], [4.606, 8.118, 11.333], [0.667, 8.96, 8.345], [7.774, 2.899, 15.234], [2.355, 9.708, 11.599], [4.093, 4.684, 12.826], [6.243, 1.678, 16.924], [1.958, 4.532, 22.274], [8.955, 4.526, 22.28], [0.206, 0.391, 21.982], [0.212, 7.116, 23.375], [5.75, 6.027, 16.965], [5.334, 9.544, 19.995], [7.209, 5.642, 21.995], [7.222, 8.21, 19.659], [7.209, 0.392, 21.989], [5.461, 5.972, 23.806], [0.191, 3.113, 21.791], [3.708, 1.863, 23.375], [8.878, 6.962, 19.968], [1.956, 0.723, 23.792], [9.152, 0.011, 16.16], [5.455, 3.16, 23.759], [1.864, 9.512, 20.206], [1.966, 8.416, 23.738], [3.725, 8.365, 21.787], [0.203, 1.864, 23.374], [1.839, 4.321, 20.072], [3.716, 7.118, 23.374], [0.319, 9.412, 18.124], [8.962, 8.413, 23.752], [5.526, 4.23, 20.122], [1.962, 5.976, 23.798], [1.95, 3.163, 23.741], [5.462, 9.778, 22.27], [0.195, 8.124, 19.699], [8.958, 0.718, 23.8], [3.711, 0.392, 21.98], [5.466, 8.414, 23.75], [7.128, 2.959, 19.732], [3.585, 8.277, 16.275], [5.461, 4.527, 22.283], [7.412, 6.765, 17.767], [3.932, 7.955, 19.716], [0.092, 4.317, 18.093], [5.33, 0.143, 18.054], [5.453, 0.718, 23.798], [2.258, 9.461, 15.349], [7.457, 3.961, 17.831], [7.206, 1.864, 23.382], [8.772, 1.799, 19.372], [8.957, 9.777, 22.273], [3.425, 9.239, 18.132], [8.964, 5.97, 23.804], [3.716, 3.114, 21.794], [2.107, 6.732, 16.444], [3.713, 5.64, 21.99], [9.14, 0.169, 18.093], [8.923, 4.268, 20.137], [3.559, 1.295, 17.966], [7.241, 9.72, 18.244], [8.949, 3.161, 23.758], [7.204, 3.111, 21.797], [1.96, 9.782, 22.267], [9.073, 9.504, 20.084], [0.208, 5.639, 21.989], [1.752, 5.642, 18.13], [5.07, 6.968, 15.319], [0.19, 2.885, 19.577], [10.419, 6.814, 18.02], [0.358, 1.46, 18.062], [2.039, 7.008, 19.602], [1.928, 0.278, 18.613], [5.677, 1.675, 19.502], [0.206, 8.363, 21.789], [7.214, 7.118, 23.381], [8.93, 5.542, 18.53], [7.215, 8.362, 21.792], [8.765, 7.162, 12.528], [5.094, 9.669, 16.255], [3.719, 3.048, 19.448], [9.109, 7.156, 14.368], [5.967, 3.136, 11.861], [4.946, 6.841, 12.954], [4.276, 2.222, 13.744], [0.106, 8.303, 15.917], [1.533, 2.1, 14.622], [8.778, 4.061, 11.84], [6.163, 0.587, 14.541], [2.432, 0.551, 13.759], [0.438, 0.18, 12.651], [1.908, 1.747, 19.993], [3.136, 3.96, 15.24], [3.128, 4.24, 17.683], [9.53, 1.581, 14.292], [4.262, 6.878, 17.86], [5.661, 7.03, 19.961], [6.828, 5.658, 12.213]]}, "structure_after_r2SCAN": {"cell_angstrom": [10.5, 10.5, 29.0], "elements": "O O O O O O Si Si Si O O O Si O Si Si Si Si O O O O O Si O O O Si O O Si O O O Si O O O Si O O Si O O O O O Si Si O Si O O O O O Si O O Si O Si O Si Si Si O O Si O O O O Hf Hf O Hf Hf O O Hf O O O Hf O O O O O O O Hf O Hf O O O O O Hf Hf O O O Hf Hf Hf O Hf O Hf O O O Hf O Hf O O O O O Hf O O O O O Hf O O Hf O Hf O O O Hf O O Hf Hf O Ce O Ce O O Ce O Sr O O Sr Ce O O Sr O Sr O O O", "tags": "11001100000011010001100001110101101101101100000100001011100001010101011112222112122221212122212121222122211211112112121221211112221211111111221211111111111111111111", "positions_angstrom": [[0.58, 5.577, 12.2], [2.769, 4.522, 9.791], [2.245, 6.961, 5.98], [9.739, 0.756, 5.194], [0.617, 8.061, 12.098], [7.041, 10.088, 10.168], [4.377, 3.445, 6.762], [8.325, 4.834, 6.542], [2.793, 5.748, 6.909], [3.972, 4.904, 6.13], [1.731, 2.239, 8.832], [9.006, 8.667, 5.522], [3.884, 9.748, 11.534], [4.261, 10.423, 12.95], [6.05, 4.673, 8.77], [7.707, 9.951, 11.656], [5.438, 9.182, 6.598], [8.047, 7.608, 6.319], [8.058, 1.578, 6.965], [3.171, 2.581, 11.312], [2.541, 6.797, 10.687], [2.16, 9.079, 7.731], [0.265, 2.458, 6.77], [9.608, 6.411, 8.553], [4.755, 3.789, 8.322], [7.181, 4.223, 9.837], [2.677, 6.886, 13.339], [0.512, 9.631, 11.439], [3.973, 8.956, 5.923], [5.165, 5.033, 15.567], [6.451, 1.424, 6.842], [7.731, 0.798, 12.469], [4.464, 0.109, 10.274], [10.213, 9.863, 7.401], [10.186, 4.681, 11.156], [0.59, 3.436, 10.726], [1.187, 9.284, 5.324], [5.185, 5.779, 9.707], [4.393, 3.364, 12.278], [9.506, 5.06, 7.655], [7.044, 8.66, 12.492], [7.123, 4.307, 11.473], [5.422, 9.258, 8.241], [1.712, 4.614, 7.381], [3.032, 2.526, 6.648], [6.487, 8.022, 6.192], [5.645, 2.652, 6.13], [3.529, 5.937, 9.708], [9.346, 2.083, 6.104], [3.34, 6.514, 8.221], [2.411, 8.58, 6.195], [6.914, 4.845, 7.389], [9.64, 5.854, 10.102], [8.411, 7.38, 7.928], [0.52, 9.577, 9.801], [9.195, 9.26, 11.432], [2.116, 3.129, 10.169], [0.404, 7.352, 8.324], [8.251, 6.157, 5.605], [1.647, 2.975, 7.403], [6.047, 0.08, 6.039], [1.708, 6.843, 12.082], [5.942, 1.275, 8.375], [6.407, 3.975, 15.798], [10.173, 9.781, 5.78], [5.732, 10.44, 9.301], [8.738, 3.546, 5.621], [4.487, 8.24, 11.523], [0.667, 8.96, 8.345], [7.26, 3.524, 14.537], [2.266, 9.864, 11.521], [4.09, 4.933, 12.391], [5.946, 2.609, 16.636], [1.336, 5.484, 21.488], [8.333, 5.478, 21.494], [-0.416, 1.342, 21.196], [-0.411, 8.067, 22.589], [4.933, 6.481, 17.167], [4.738, 10.408, 19.293], [6.587, 6.593, 21.209], [6.621, 9.027, 18.89], [6.587, 1.344, 21.203], [4.838, 6.924, 23.02], [-0.432, 4.064, 21.005], [3.085, 2.814, 22.589], [8.3, 7.854, 19.231], [1.334, 1.674, 23.006], [8.459, 0.728, 15.474], [4.833, 4.112, 22.973], [1.269, 10.448, 19.421], [1.344, 9.367, 22.952], [3.103, 9.316, 21.0], [-0.42, 2.816, 22.588], [1.277, 5.206, 19.308], [3.094, 8.069, 22.588], [-0.292, 10.306, 17.364], [8.34, 9.364, 22.966], [5.032, 5.239, 18.816], [1.34, 6.927, 23.012], [1.328, 4.114, 22.955], [4.839, 10.729, 21.484], [-0.437, 9.02, 18.947], [8.336, 1.669, 23.014], [3.089, 1.344, 21.194], [4.844, 9.366, 22.964], [6.569, 3.737, 18.879], [3.12, 8.995, 15.711], [4.839, 5.478, 21.496], [6.707, 7.496, 17.21], [3.189, 8.903, 19.018], [-0.394, 5.211, 17.333], [4.741, 1.009, 17.48], [4.831, 1.669, 23.012], [1.76, 10.266, 14.958], [7.16, 4.786, 17.067], [6.583, 2.815, 22.596], [8.225, 2.638, 18.732], [8.335, 10.728, 21.487], [2.83, 10.141, 17.466], [8.342, 6.922, 23.018], [3.093, 4.065, 21.007], [1.479, 7.637, 15.724], [3.091, 6.591, 21.204], [8.525, 1.028, 17.4], [8.326, 5.155, 19.359], [2.987, 2.191, 17.184], [6.639, 10.559, 17.544], [8.327, 4.112, 22.972], [6.581, 4.062, 21.011], [1.337, 10.733, 21.48], [8.455, 10.408, 19.309], [-0.414, 6.59, 21.203], [1.239, 6.621, 17.413], [4.622, 7.603, 15.141], [-0.42, 3.794, 18.785], [9.866, 7.724, 17.291], [-0.288, 2.361, 17.232], [1.337, 7.911, 18.99], [1.299, 1.159, 17.77], [4.968, 2.565, 19.037], [-0.417, 9.315, 21.003], [6.592, 8.069, 22.595], [8.393, 6.428, 17.754], [6.593, 9.313, 21.006], [8.707, 7.2, 12.438], [4.563, 10.496, 15.753], [3.078, 3.851, 18.715], [8.908, 7.191, 14.294], [5.97, 3.193, 11.814], [4.984, 6.973, 13.112], [4.138, 2.652, 13.693], [-0.412, 9.154, 15.19], [1.222, 2.756, 13.99], [8.79, 4.114, 11.831], [6.139, 1.061, 14.279], [2.275, 1.138, 13.39], [0.277, 0.383, 12.462], [1.258, 2.616, 19.172], [2.694, 4.59, 14.673], [2.781, 5.223, 17.016], [9.294, 2.206, 13.762], [3.303, 7.675, 17.361], [4.969, 7.883, 19.062], [6.846, 5.754, 12.128]]}, "run_times": ["melt and quench of 2 cells with the learned potential PET-MAD, 64 runs (164 atoms): 2,319 to 6,924 s each on 4 vCPUs (AMD EPYC, Intel Xeon).", "r²SCAN relaxation, 128 runs (164 atoms): 512 to 8,379 s each on 16 vCPUs (AMD EPYC, Intel Xeon).", "HSE06 single point, 4 runs (164 atoms): 915 to 1,430 s each on 16 vCPUs (Intel Xeon)."]}